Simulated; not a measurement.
{"formula": "NaPr(SeO4)2", "space_group": "P-1", "property": "point defect", "of": {"defect": "Cl on O's site", "site": ["O", "2i", 0.2725, 0.7972, 0.9784]}, "method": {"name": "HSE06 supercell at one k-point, with the atoms held where r²SCAN left them after a search in PBEsol, and corrected for its size", "program": "VASP 6.6.1, with our DFT code for the band gap and the permittivities, and pydefect 0.10.1 for the correction", "known_error": "Twenty donors' levels were 0.13 eV from measured ones on average, but the eight deeper than 0.1 eV were 0.3 off and the worst 1.2; it binds localised holes less deeply than our study in r²SCAN, by up to 2 eV in the widest gaps."}, "notes": ["A charge more negative than −1 would be unusual for this defect, and isn't counted. Its last electrons may be trapped on the host's atoms beside it.", "Only the nearest neighbours are listed, so longer bonds may be left out.", "The remaining notes are on the crystal's structure and ground state.", "Pr is calculated as trivalent, with its 4f electrons held in the core, so their moment and levels are left out. Its PAW file is pslibrary's, regenerated with an added f projector that was set by agreement with VASP.", "Pr's filled 4f level can really lie above the anions' bands, and narrow the gap greatly.", "The gap in r²SCAN is usually too narrow, unless a real 4f level lies inside it."], "caution": "Some of these results are doubtful; see the notes after them.", "structure": {"cell": {"a": 6.611, "b": 7.158, "c": 7.382, "alpha": 80.85, "beta": 82.91, "gamma": 89.58}, "sites": [["Na", "2i", 0.0723, 0.1915, 0.2171], ["Pr", "2i", 0.3566, 0.694, 0.3009], ["Se", "2i", 0.1339, 0.3146, 0.7162], ["Se", "2i", 0.4274, 0.7856, 0.7883], ["O", "2i", 0.0058, 0.8534, 0.3381], ["O", "2i", 0.0327, 0.5161, 0.2613], ["O", "2i", 0.2575, 0.2443, 0.8932], ["O", "2i", 0.2725, 0.7972, 0.9784], ["O", "2i", 0.2859, 0.7865, 0.6201], ["O", "2i", 0.3213, 0.3871, 0.5481], ["O", "2i", 0.4096, 0.0356, 0.2593], ["O", "2i", 0.4358, 0.4052, 0.1812]], "relaxed_in": "r²SCAN", "starting_structure": "a calculated one from the Materials Project"}, "values": {"host_band_gap_eV": 5.78, "stable_charges": [1, -1], "further_charges_may_be_stable": true, "transition_levels": [{"charges": "+1/-1", "above_valence_band_eV": 2.76, "below_conduction_band_eV": 3.03}]}, "ground_state": {"method": "r²SCAN", "program": "our DFT code", "energy_above_hull_meV_per_atom": 0, "magnetic_order_without_4f_moments": "none"}, "notes_on_the_results": {"notes": ["Charges from +1 to −3 were calculated, in a supercell of 72 atoms whose images lie 9.7 Å apart. There, at one mean-value k-point, away from Γ, VASP relaxed 20 defect structures with PBEsol, and then, with r²SCAN, the best at each charge that the defect held. A relaxation stops, often at its first step in the second functional, once it is predicted to gain under 4 meV more in the first or 8 meV in the second, and that gain is counted. One that runs out of steps may have up to 50 meV left. The size correction (after Kumagai and Oba) uses a static permittivity of 6.9 to 9.5 by axis. Of three sites it is on the one that is lowest at a charge of +1, by 0.08 and 0.44 eV in PBEsol. Its other charges were started only there, and on another site its levels may differ. Of the eight sites that O has, only three were calculated.", "VASP then ran HSE06 on six of the defect's structures and on the perfect cell, with the atoms held. Those are the states that were stable in r²SCAN or might become so, and the hybrid hasn't tested any other charge. The valence-band top is the perfect cell's highest level, moved by r²SCAN's step from its k-point to the true top, and the gap of 5.8 eV is HSE06's by our DFT code. The 4f electrons of Pr are held in the core, so any band edge, level or trapping that they would bring is left out.", "The study in r²SCAN has these doubts. At a charge of −3, but for the move of the conduction-band bottom to HSE06's, electrons are bound hardly more deeply than in the perfect crystal, if at all, and may lie on the host. So that charge isn't counted. By this method a hole also traps itself in the perfect crystal, by 0.90 eV, so no more than the rest of its depth binds it to the defect. Whether a charge more negative than −1 is stable isn't known, since that turns on an energy that this method can't give. The hybrid ran only on its structures, so a level beside a charge of −3 isn't settled here either.", "As the Fermi level rises through the gap, the defect's charge seems to go from +1 to −1, then −3. (+1/−1) lies 2.76 eV above the valence-band top and 3.03 eV below the conduction-band bottom. It takes more than one electron at once, but there the charge 0 lies 0.08 eV higher, so near that a negative U isn't shown. (−1/−3) isn't settled, and came out 4.22 eV above the valence-band top and 1.57 eV below the conduction-band bottom. It takes more than one electron at once (negative U), and there the charge −2 lies 1.04 eV higher.", "Counting from the valence-band top, the study from r²SCAN's energies, in the same gap, has (+1/0) unsettled at 2.47 eV; (0/−1) at 2.97 eV; (−1/−3) at 4.14 eV. That study's energy at a charge of 0 isn't plain r²SCAN's, whose self-interaction tends to spread a carrier. The trapped hole's energy is taken from its orbital, as calculated in the same structure without that carrier. Not all of that study's levels are settled.", "At a charge of +1, it has 1 Se at 2.17 Å, 1 Na at 2.98 Å and 1 Pr at 2.99 Å, where O had 1 Se at 1.65 Å, 1 Pr at 2.51 Å and 1 Na at 2.84 Å, and lies 0.5 Å off the site. At a charge of −1, it has 2 Se at 2.68 to 2.98 Å, 2 Na at 2.76 to 2.85 Å, 6 O at 2.77 to 3.23 Å and 1 Pr at 2.93 Å, where O had 1 Se at 1.65 Å, 1 Pr at 2.51 Å, 1 Na at 2.84 Å and 2 O at 2.97 to 3.11 Å, and lies 1.4 Å off the site. At a charge of −3, it has 2 Se at 2.69 to 2.85 Å, 1 Na at 2.84 Å, 1 Pr at 2.89 Å and 4 O at 2.96 to 3.17 Å, where O had 1 Se at 1.65 Å, 1 Pr at 2.51 Å, 2 O at 2.65 to 3.08 Å and 1 Na at 2.84 Å, and lies 1.4 Å off the site, and one O atom has moved 1.7 Å away from the defect's site.", "At a charge of −3, HSE06 leaves a force of 0.8 eV/Å, net of any in the perfect cell, on an atom, so that state might gain up to some tenths of an eV by relaxing. With self-interaction taken out, the study in r²SCAN traps a hole 2.97 eV from the valence-band top, at a charge of 0. Methods can differ by half an eV or more on such a carrier, even on one structure.", "At a charge of −3 at least one starting structure didn't settle, or rearranged the whole cell, and is left out.", "HSE06 often makes so wide a gap too narrow, by a few tenths of an eV or, in the widest, by over 2 eV, so levels may lie further from one edge or both than is given, and one just inside the true gap may be missed."]}, "run_times": {"this_property": ["Our DFT code, r²SCAN single point (24 atoms, 36 k-points): 24 s on 4 vCPUs (AMD EPYC).", "Our DFT code, HSE06 single point (24 atoms, 16 k-points): 1.8 min on 16 vCPUs (AMD EPYC).", "Our DFT code, r²SCAN single point with band energies (24 atoms, 60 k-points, bands at 4 k-points): 10 s on 16 vCPUs (AMD EPYC).", "Our DFT code, r²SCAN DFPT Γ-point phonons, permittivity and Born charges with their ground state (24 atoms, 36 k-points, 4×4×4 k-mesh for the field's response in a reduced basis): 30 min on 16 vCPUs (AMD EPYC).", "pydefect, finite-size charge corrections, 29 runs: 2 to 3 s each on 4 vCPUs, summing to 74 s.", "Its runs, timed or not, include those on the perfect crystal, and the semilocal search for the defect's structures."]}}